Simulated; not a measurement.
{"step": "Si–H → H in one of that atom's back bonds", "site": "a dangling bond on Si, backed by three Si", "place": "0.7 Å into the Si from interface 2, the lower (001) face of Si under HfO₂", "stack": "HfO₂ on Si(001)", "series": ["H that leaves one passivated site, to end in a back bond (at H124, a dangling bond on Si, backed by three Si) in a stack of HfO₂ on Si(001), by the charge", "the step X–H → H in one of that atom's back bonds (X is the site's own atom), at the dangling bonds in a stack of HfO₂ on Si(001)"], "model": "The clean cell has 237 atoms and is 10.9 × 10.9 Å in the plane. It repeats 17 Å of Si and 14 Å of amorphous HfO₂, with no vacuum. The cell is a periodic stack of 17 Å of Si(001), at its own r²SCAN lattice in the plane, and 14 Å of amorphous HfO₂, of about 10.0 g/cm³. The channel's two faces have 24 Si–O and 4 Si–H bonds, and 2 Si–Si between their own atoms. The film has just enough oxygen to close every shell. The learned potentials NEP89 and PET-MAD melted the film and cooled it over about 160 ps, with restraints that kept the faces' chosen bonds, the layers and a small dipole, and kept it from crystallising. It was chosen from several such quenches for a clean gap and a weak field in the channel, in r²SCAN. r²SCAN made and undid 24 defects in it, to let it settle, and relaxed its atoms and its period. A real interface has many local structures, and this is only one model.", "method": "Plane-wave PAW DFT in our DFT code, with waves that fade out about a cutoff of 510 eV and end at 561, the one k-point (¼, ¼, ¼) and 0.01 eV of Gaussian smearing. A model of springs sketched routes for this step, with its possible partners and the sides from which they meet. A learned potential followed those, and proposed 3 routes. The meta-GGA r²SCAN took a single point at each one's top, and relaxed the ends of each, with all atoms free in a fixed lattice. It ran a climbing-image nudged elastic band of five inner images on 2 of them, and the one with about the lowest top is given, with a preference for the named bonds and for low ends. The screened hybrid HSE06 then relaxed that route's ends and band again. The values in the double range-separated hybrid HISS are single points on HSE06's structures. The values in the GGA RPBE are single points on r²SCAN's structures. The periodic images of each stage's fitted dipole are removed by this study's own model of layered dielectrics. Every functional's start, top and end were solved with a search for lower electronic states. This is one step at one site of one model, and another mechanism can be lower. The energies have no vibrations, tunnelling or temperature.", "known_errors": "Against 10 measured activation energies of H₂'s reaction with dangling bonds and of the H's loss, with zero-point terms, HSE06 was 0.35 eV off on average (16% of their size). That missed our marks, but beat predicting no change between like cases. The others' mean misses were: HISS 0.36 eV (17%), r²SCAN 0.39 eV (18%). At the Si and Ge of a channel, its barriers counted from H₂ in the gas were on average 0.33 eV too low (21%), and its energies to free an H atom 0.48 eV too high (18%). Some of the measured barriers count from H₂ dissolved in the oxide, which could move that first error by 0.1 eV (6%) either way. Those are all in Si, SiGe, SiC or SiO₂, and no other material's, passivant's or step's energy was checked. In 162 cases drawn at random, a wider search from another seed found a top over 0.1 eV lower in r²SCAN for 11, by up to 1.05 eV (65% of its barrier). In 124 cases, VASP's r²SCAN barrier on the same structures differed by 0.01 eV on average (0.9%).", "notes": ["In r²SCAN the end lies under 0.03 eV below the top, and so is hardly a minimum.", "In r²SCAN another route's end, with the products placed otherwise, lies 0.34 eV under this one's, so the barrier from there is that much higher."], "conventions": "The reaction energy is the end's less the start's. Each is this route's own local minimum, with the reactants or the products side by side, and their lowest form can lie well under it. Atoms keep their numbers in the clean stack, but for added ones and the site's own H, which follow those, and z runs across the layers. Each near atom is given in one periodic image, so a bond may cross the cell's edge. An IAO charge is an atom's charge in our DFT code's intrinsic atomic orbitals.", "bonds_in_HSE06": {"broken": ["Si6–Si14"], "formed": ["Si6–Hf169", "Si14–H238"]}, "barrier_eV": {"HSE06": 1.29, "HISS": 1.43, "r²SCAN": 1.24, "RPBE": 1.15}, "reverse_barrier_eV": {"HSE06": 0.04, "HISS": 0.09, "r²SCAN": 0.03, "RPBE": 0.0}, "reaction_energy_eV": {"HSE06": 1.25, "HISS": 1.33, "r²SCAN": 1.21, "RPBE": 1.15}, "agreement_of_the_functionals": {"spread_of_the_barrier": "0.28 eV, or 22% of HSE06's barrier", "all_give_the_reaction_energy_one_sign": true}, "paths": {"HSE06": {"distance_along_it_angstrom": [0.0, 0.37, 0.75, 1.13, 1.6, 1.96, 2.35], "uncorrected_energy_eV": [0.0, 0.04, 0.19, 0.51, 1.12, 1.3, 1.26], "lengths_angstrom": {"Si6–Si14": [2.36, 2.34, 2.33, 2.34, 2.51, 2.7, 2.94], "Si6–Hf169": [3.73, 3.77, 3.8, 3.73, 3.46, 3.24, 3.1], "Si14–H238": [3.34, 3.21, 2.99, 2.65, 2.2, 1.91, 1.7]}}, "r²SCAN": {"distance_along_it_angstrom": [0.0, 0.38, 0.78, 1.17, 1.6, 2.0, 2.36], "uncorrected_energy_eV": [0.0, 0.05, 0.21, 0.55, 1.07, 1.25, 1.23], "lengths_angstrom": {"Si6–Si14": [2.36, 2.35, 2.34, 2.37, 2.53, 2.75, 2.97], "Si6–Hf169": [3.7, 3.74, 3.76, 3.67, 3.43, 3.2, 3.08], "Si14–H238": [3.36, 3.22, 2.97, 2.61, 2.21, 1.88, 1.71]}}}, "hydrogen's_vibrations_in_r²SCAN": {"moving_atoms_with_all_others_held": ["H238"], "harmonic_modes_per_cm": {"start": [596, 636, 1902], "top": [191, 562, 1713], "end": [541, 898, 1463]}, "note": "The top's unstable mode needs atoms that are held here, so it isn't among these, and the top's zero-point term keeps a mode too many.", "zero_point_energy_to_add_eV": {"barrier": {"H": -0.041, "D": -0.029}, "reverse_barrier": {"H": -0.027, "D": -0.019}, "reaction_energy": {"H": -0.014, "D": -0.01}}}, "rates": {"about": "Estimates as (kT/h) exp(−barrier/kT), with any zero-point term above, and with no entropy or tunnelling. They are for atoms that already lie as at that end, so the supply of a reactant isn't in them. A barrier under 0.15 eV has none, nor has a path with no top between its ends, or an end that is held or that lies over a dip. The isotope ratio is from the harmonic partition functions of the modes above. An error of 0.1 eV is a factor of 18 at 125 °C, and of 6 at 400 °C.", "forward at 125 °C": {"log10_per_second": {"HSE06": -2.9, "HISS": -4.7, "r²SCAN": -2.3, "RPBE": -1.1}, "spread_in_decades": 3.6, "rate_over_that_with_D_for_every_moving_H": 1.2}, "forward at 400 °C": {"log10_per_second": {"HSE06": 3.8, "HISS": 2.7, "r²SCAN": 4.2, "RPBE": 4.8}, "spread_in_decades": 2.1, "rate_over_that_with_D_for_every_moving_H": 1.1}}, "electrons_in_HSE06": {"gap of Si, eV": 1.13, "start": {"iao_charges": {"H238": -0.13, "Si6": 0.05, "Si14": -0.1}}, "top": {"iao_charges": {"H238": -0.02, "Si6": -0.24, "Si14": 0.06}}, "end": {"iao_charges": {"H238": -0.06, "Si6": -0.19, "Si14": 0.1}, "localised orbitals over the valence edge of Si": [{"eV": 1.35, "spin": "both", "filling": 0.0, "largest_shares": {"Si14": 0.11, "Si6": 0.09, "H238": 0.05, "Si25": 0.03}}]}}, "ends_in_HSE06": {"start": [{"atom": "H238", "bonds_angstrom": {"Si6": 1.531}}, {"atom": "Si6", "bonds_angstrom": {"H238": 1.531, "Si13": 2.33, "Si14": 2.356, "Si7": 2.409}, "bond_angles_degrees": [104.3, 105.5, 109.4, 109.4, 111.0, 116.8]}, {"atom": "Si14", "bonds_angstrom": {"Si3": 2.328, "Si24": 2.349, "Si17": 2.352, "Si6": 2.356}, "bond_angles_degrees": [95.1, 100.3, 111.9, 113.5, 115.8, 120.9]}], "end": [{"atom": "H238", "bonds_angstrom": {"Si6": 1.633, "Si14": 1.702}, "bond_angles_degrees": [123.9]}, {"atom": "Si6", "bonds_angstrom": {"H238": 1.633, "Si13": 2.331, "Si7": 2.406, "Hf169": 3.104}, "bond_angles_degrees": [100.8, 105.5, 108.4, 110.0, 110.0, 121.5]}, {"atom": "Si14", "bonds_angstrom": {"H238": 1.702, "Si3": 2.334, "Si24": 2.34, "Si17": 2.351}, "bond_angles_degrees": [89.3, 101.8, 110.0, 114.9, 116.3, 120.0]}]}, "near_atoms_in_HSE06_angstrom": {"start": {"H238": [-1.1, -0.43, -0.97], "Si6": [-1.32, -0.08, 0.51], "Si14": [0.54, 0.77, 1.68], "Si3": [2.11, 1.92, 0.4], "O121": [1.41, 2.39, -0.98], "Si13": [-2.22, -1.93, 1.61], "O118": [3.31, 0.87, 0.04], "Si7": [-2.93, 1.71, 0.48], "Si17": [1.96, -0.66, 2.89], "O137": [-0.54, 1.6, -3.15], "Si24": [-0.71, 2.21, 3.04], "O125": [-3.0, 2.12, -1.09], "Hf169": [-2.72, -1.57, -2.62], "O225": [-1.25, -1.03, -3.86], "O152": [-1.42, -3.17, -2.71], "Hf147": [-2.51, 2.16, -3.0], "Si21": [-3.55, -0.6, 3.03], "Si30": [0.59, -1.96, 4.29], "O158": [-3.63, 0.22, -3.12], "Si5": [-3.39, -3.43, 0.19], "Si29": [-2.14, 0.8, 4.32], "O123": [-3.91, -2.74, -1.23], "Si11": [3.26, 3.48, 1.72], "Si10": [-4.79, 0.84, 1.68], "Si25": [3.32, 0.75, 4.27], "Si32": [0.62, 3.54, 4.4]}, "top, those over 0.1 Å from the start": {"H238": [0.0, 0.0, 0.0], "Si6": [-1.53, -0.23, 0.19], "O125": [-3.06, 2.25, -1.09]}, "end, those over 0.1 Å from the start": {"H238": [-0.04, 0.07, 0.31], "Si6": [-1.62, -0.28, 0.09], "O125": [-3.08, 2.24, -1.09], "Hf169": [-2.64, -1.52, -2.56]}}, "other_routes_in_r²SCAN": ["Its top lies 0.18 eV over the given one's."], "run_times": ["r²SCAN relaxation in our DFT code (237 atoms): 120 s on 16 vCPUs (AMD EPYC).", "r²SCAN single point with a search for lower states in our DFT code, 4 runs (237 atoms): 243 to 1,743 s each on 16 vCPUs (AMD EPYC, Intel Xeon).", "sketches of the reaction's routes from a model of springs: 4 s on 2 vCPUs (AMD EPYC).", "searches for saddles and their ends with a learned potential, and not DFT (237 atoms): 7 s on one shared H100.", "r²SCAN single point in our DFT code, 3 runs (237 atoms): 63 to 81 s each on 16 vCPUs (AMD EPYC, Intel Xeon).", "r²SCAN relaxation of a reaction's end in our DFT code, 6 runs (237 atoms): 107 to 615 s each on 16 vCPUs (AMD EPYC, Intel Xeon).", "r²SCAN elastic band in our DFT code, 2 runs (237 atoms): 979 to 2,018 s each on 16 vCPUs (Intel Xeon).", "HSE06 relaxation in our DFT code (237 atoms): 712 s on 16 vCPUs (AMD EPYC).", "HSE06 single point with a search for lower states in our DFT code, 4 runs (237 atoms): 1,194 to 2,071 s each on 32 vCPUs (AMD EPYC, Intel Xeon).", "HSE06 relaxation of a reaction's end in our DFT code, 2 runs (237 atoms): 661 to 1,227 s each on 16 vCPUs (Intel Xeon, Intel Xeon 6975P-C).", "HSE06 elastic band in our DFT code (237 atoms): 3,909 s on 32 vCPUs (AMD EPYC).", "HISS single point with a search for lower states in our DFT code, 4 runs (237 atoms): 1,273 to 4,045 s each on 32 vCPUs (AMD EPYC, Intel Xeon).", "RPBE single point with a search for lower states in our DFT code, 4 runs (237 atoms): 121 to 392 s each on 16 vCPUs (AMD EPYC, Intel Xeon).", "r²SCAN displacements of hydrogen in our DFT code, 3 runs (237 atoms): 304 to 597 s each on 16 vCPUs (AMD EPYC 9755, Intel Xeon)."]}